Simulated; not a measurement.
{"formula": "Eu2YbTaO6", "space_group": "C2/m", "property": "plasma frequency and Fermi velocity", "method": {"name": "r²SCAN", "program": "The DFT code and BoltzTraP2 26.3.1", "known_error": "In our tests on 28 metals, its plasma frequencies missed the measured ones by 13% in the median and were mostly too high, most of all in the magnets Fe and FeSn, at 1.7 and 2.6 times the measured."}, "notes": ["BoltzTraP2 interpolated the bands from 1098 irreducible k-points. The sums over the Fermi surface are at 300 K, without spin–orbit coupling. The plasma frequency is Drude's, unscreened. All electrons are taken to have one mean free path λ, which isn't calculated. Correlations that make electrons heavier are left out.", "r²SCAN puts europium's filled 4f states too high, so the real crystal may be a semiconductor, with no Fermi surface.", "These are the figures of the magnetic order that is given, and can change much with that order.", "The remaining notes are on the crystal's structure and ground state.", "r²SCAN can make the volume of a compound of divalent Eu 5% too small. r²SCAN binds trivalent Yb too weakly, by about 0.6 eV for each Yb atom beyond its usual error, and divalent YbCl₂ by 0.4, in our tests against measurement. It also puts Yb's filled 4f levels too high, which narrows the gap of a compound of divalent Yb or closes it.", "r²SCAN can give a metal moments that are too large, or that the real one lacks, and can choose the wrong order."], "caution": "The crystal's structure or ground state is in some doubt; see the notes after the results.", "structure": {"cell": {"a": 9.956, "b": 5.796, "c": 5.831, "beta": 124.69}, "sites": [["Eu", "4i", 0.2477, 0, 0.7283], ["Yb", "2a", 0, 0, 0], ["Ta", "2d", 0, 0.5, 0.5], ["O", "4i", 0.2689, 0, 0.1648], ["O", "8j", 0.0597, 0.2605, 0.3274]], "relaxed_in": "r²SCAN", "starting_structure": "a calculated one from the Alexandria database"}, "values": {"plasma_frequency_eV": 0.35, "rms_fermi_velocity_1e5_m_per_s": 0.23, "resistivity_times_mean_free_path_1e-16_ohm_m2": 101, "lowest_plasma_frequency_eV": 0.27, "highest_plasma_frequency_eV": 0.44, "resistivity_times_mean_free_path_along_best_axis_1e-16_ohm_m2": 72.2, "resistivity_times_mean_free_path_along_worst_axis_1e-16_ohm_m2": 153, "spin_polarisation_of_current_percent": 100}, "ground_state": {"method": "r²SCAN", "program": "dft", "energy_above_hull_meV_per_atom": 18, "magnetic_order": "ferrimagnetic", "kind_of_order_is_decided_in_this_method": false}, "notes_on_the_results": {"notes": ["The plasma frequency is 0.44 eV along b, 0.33 at 4° from c and 0.27 at 4° from the normal to the bc plane, with a root mean square of 0.35.", "The resistivity times λ is 72.2 × 10⁻¹⁶ Ω m² along b, 107 at 14° from c and 153 at 14° from the normal to the bc plane, with a harmonic mean of 101.", "The mean plasma frequency is 0.35 eV for the majority spin and 0.00 eV for the minority spin, which add in squares. In these sums the two spins have 1.21 and 0.00 states per eV and atom. With one relaxation time, the current's spin polarisation is 100%, in favour of the majority spin.", "The remaining notes are on the crystal's structure and ground state.", "The crystal lies 18 meV per atom above another structure of this formula, one built by analogy with a form of Sr₂YbTaO₆, in space group P2_1/c.", "The magnetic order is undecided, since the lowest states are too close to rank with confidence.", "r²SCAN puts europium's filled 4f states too high, which often closes a gap, and then makes its magnetic order unreliable. In that functional the crystal's electrons nearly fill whole bands, so the real one may well be a semiconductor.", "Spin–orbit coupling takes the ground state's density of states at the Fermi level from 1.17 to 1.45 per eV per atom. So large a change may come from a sharp peak, and is then unreliable."]}, "run_times": {"this_property": ["r²SCAN single point with band energies, 6 runs (10 atoms, 800 k-points, spin-polarised): from 26 s to 56 s (both of those: bands at 549 k-points) on 16 vCPUs, summing to 4.3 min.", "BoltzTraP2, band interpolation and Boltzmann transport, 3 runs (10 atoms, 15 bands): from 5 s (150 irreducible k-points) to 13 s (1,098 irreducible k-points) on 4 vCPUs (AMD EPYC), summing to 24 s.", "Together these used 71 vCPU-minutes."]}}